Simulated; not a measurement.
{"material": "amorphous Ge₂₂Sb₁₈Te₄₅Se₁₅", "family": "selector and phase-change alloys", "design": {"base": "Te", "second": "Sb", "second_percent": 18, "third": "Ge", "third_percent": 22, "fourth": "Se", "fourth_percent": 15}, "nominal_atomic_percent": {"Ge": 22.0, "Sb": 18.0, "Se": 15.0, "Te": 45.0}, "method": "A learned potential (a NEP) cooled 6 melts of about 100 atoms (starting temperature 1200 K) at 0.7 to 2.1 K/ps, under 0.3 GPa, and another, PET-MAD, annealed them. r²SCAN+rVV10 then relaxed each glass's atoms and volume at 0 K. The melts were cooled under a load, which was chosen to bring six trial glasses near their measured densities. So fast a quench leaves more disorder than a real glass has, and the composition may really crystallise or unmix. VASP then calculated the cells in r²SCAN+rVV10 at one k-point, without spin. A cell counts as relaxed if no force is over 0.15 eV/Å. A learned potential proposes how the ions follow a strain or a field, and directions in which it slides are pinned. That can leave one cell's modulus a fifth too high. The moduli are Voigt's averages, an upper bound. Neighbours are counted within 0.4 Å of the sum of their covalent radii but not across four-membered rings, and their means are over the atoms. The mean bond length averages each kind of bond's median. The formation energy is from the elements' crystals and molecules, whose runs had their own cutoff and k-meshes, with no correction. The electrons' responses are plain r²SCAN's. The spectrum is of independent electrons on a finer mesh, with the empty bands raised by HSE06's shift. Tauc's line is fitted where α is 100,000 to 400,000 per cm. The index is at 1550 nm, from that spectrum alone. The index leaves out the defects' absorption, below the Tauc gap or under 0.25 eV in r²SCAN. A nearly gapless cell's index can be a fifth from the others'.", "check_against_measurements": {"summary": "Against measurements on chalcogenide films and glasses, this method's mean error, and its root-mean-square error in a change, were: density 3% low and 4% (32 cases, and 1 with no value); Young's modulus 14% low and 20% (32 cases); index 7% high and 11% (18 cases); dielectric constant κ 4% high and 24% (8 cases, and 2 with no value); Tauc gap 22% low and 29% (27 cases). Over amorphous materials of all sorts, they were 1% high and 2% for 50 bond lengths, and 1% high and 13% for 53 coordination numbers. Between like materials the Tauc gap did no better than predicting no change. There were too few cases to judge dielectric constant κ. No formation energy or thermal conductivity was compared.", "properties": {"density": {"bar": "met", "least_change_taken_as_resolved": "10%"}, "Young's modulus": {"bar": "missed, with an error in a change of 20%, against a bar of 13% and 44% for predicting no change", "least_change_taken_as_resolved": "22%"}, "refractive index": {"bar": "missed, with an error in a change of 11%, against a bar of 3.5% and 22% for predicting no change", "least_change_taken_as_resolved": "13%"}, "mean bond length": {"bar": "missed, with an error in a change of 2.7% among films, against a bar of 2% and 22% for predicting no change", "least_change_taken_as_resolved": "4%"}, "mean coordination number": {"bar": "missed, with an error in a change of 13% (15% among films), against a bar of 10% and 69% for predicting no change", "least_change_taken_as_resolved": "17%"}}, "failed": {"Tauc gap, between like materials": "an error in a change of 29%, against a bar of 9% and 24% for predicting no change"}}, "remarks": ["Tauc's line is fitted to the cells' mean r²SCAN spectrum of independent electrons, raised by that much, where α is 100,000 to 400,000 cm⁻¹."], "density_g_per_cm3": {"mean": 5.416, "standard_error": 0.037, "cells": 6}, "youngs_modulus_gpa": {"mean": 21.006, "standard_error": 0.474, "cells": 6}, "refractive_index": {"mean": 4.268, "standard_error": 0.084, "cells": 4}, "static_dielectric_constant": {"mean": 30.875, "standard_error": 2.822, "cells": 3}, "tauc_gap_ev": {"mean": 0.728, "standard_error": 0.022, "cells": 4}, "mean_coordination": {"mean": 2.71, "standard_error": 0.012, "cells": 6}, "mean_bond_length_angstrom": {"mean": 2.707, "standard_error": 0.007, "cells": 6}, "formation_energy_ev_per_atom": {"mean": -0.029, "standard_error": 0.001, "cells": 6}, "reuss_lower_bound_on_youngs_modulus_gpa": 18.771, "neighbours": {"Ge": {"Ge": {"number": 0.242, "median_distance_angstrom": 2.538}, "Sb": {"number": 0.106, "median_distance_angstrom": 2.751}, "Se": {"number": 0.977, "median_distance_angstrom": 2.419}, "Te": {"number": 2.227, "median_distance_angstrom": 2.663}}, "Sb": {"Ge": {"number": 0.13, "median_distance_angstrom": 2.751}, "Sb": {"number": 0.074, "median_distance_angstrom": 2.967}, "Se": {"number": 0.565, "median_distance_angstrom": 2.668}, "Te": {"number": 2.491, "median_distance_angstrom": 2.896}}, "Se": {"Ge": {"number": 1.433, "median_distance_angstrom": 2.419}, "Sb": {"number": 0.678, "median_distance_angstrom": 2.668}}, "Te": {"Ge": {"number": 1.089, "median_distance_angstrom": 2.663}, "Sb": {"number": 0.996, "median_distance_angstrom": 2.896}, "Te": {"number": 0.185, "median_distance_angstrom": 2.809}}}, "spectrum": {"note": "Near and below the gap it includes the defect states that so fast a quench leaves.", "photon_energy_ev": [0.2, 0.7, 1.2, 1.7, 2.2, 2.7, 3.2, 3.7], "epsilon_2": [0.0, 0.948, 6.031, 10.817, 14.88, 16.745, 16.119, 14.343]}, "notes_on_the_results": {"remarks": ["1 of the 6 melts showed Bragg peaks at first, and ended amorphous only when cooled again, faster.", "Cell 1 gave no response to a field. The electrons didn't reach self-consistency.", "HSE06's highest filled and lowest empty levels at Γ, which may be a defect's, lie 0.82, 0.76, 0.89, 0.72 eV apart in the cells. It puts the six levels on each side of the gap 0.31 eV further apart, on average, than r²SCAN does.", "The cells' own indices are 4.055, 4.210, 4.381, 4.424, and those cells' mean density is 5.417 g/cm³.", "These cells' mean spectrum absorbs at the index's wavelength (α is about 20,000 cm⁻¹), so that figure is the real part."]}, "run_times": ["melt and quench on a learned NEP in LAMMPS, and an anneal on PET-MAD-S 1.6, 6 runs (100 atoms): 1,280 to 2,227 s each on 4 vCPUs (AMD EPYC).", "r²SCAN+rVV10 relaxation in VASP, 6 runs (100 atoms): 557 to 1,733 s each on 16 vCPUs (AMD EPYC, Intel Xeon).", "r²SCAN response to a field in VASP, with no result: 8,924 s on 16 vCPUs (AMD EPYC).", "r²SCAN+rVV10 elastic constants in VASP, 6 runs (100 atoms): 890 to 1,281 s each on 16 vCPUs (AMD EPYC, Intel Xeon).", "HSE06 levels in VASP, 4 runs (100 atoms): 193 to 307 s each on 16 vCPUs (AMD EPYC).", "r²SCAN optical spectrum in VASP, 4 runs (100 atoms): 513 to 798 s each on 16 vCPUs (AMD EPYC, Intel Xeon).", "r²SCAN response to a field in VASP, 3 runs (100 atoms): 2,043 to 5,629 s each on 16 vCPUs (AMD EPYC, Intel Xeon).", "r²SCAN+rVV10 force constants in VASP, 3 runs (100 atoms): 507 to 828 s each on 16 vCPUs (AMD EPYC, Intel Xeon)."]}